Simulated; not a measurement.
{"formula": "CuZn3InS5", "space_group": "P1", "property": "point defect", "of": {"defect": "Co on Zn's site", "site": ["Zn", "1a", 0.0033, 0.2028, 0.4015]}, "method": {"name": "HSE06 supercell at one k-point, with the atoms held where r²SCAN left them after a search in PBEsol, and corrected for its size", "program": "VASP 6.6.1, with our DFT code for the band gap and the permittivities, and pydefect 0.10.1 for the correction", "known_error": "Twelve levels of V to Ni in five semiconductors, none an oxide or halide, lay 0.2 eV too near the valence band on average and up to 0.75."}, "notes": ["Where Co has a partly filled d or f shell, its levels are less sure, since its structures and spins come from semilocal functionals, and a hybrid too can misplace such a shell.", "Only the nearest neighbours are listed, so longer bonds may be left out.", "The remaining notes are on the crystal's structure and ground state.", "r²SCAN puts Cu's and Ag's filled d levels too high, so such a compound's gap is typically 0.6 to 1.1 eV too narrow, and can close."], "values": {"host_band_gap_eV": 2.18, "stable_charges": [0], "transition_levels": []}, "structure": {"cell": {"a": 6.321, "b": 6.658, "c": 10.172, "alpha": 109.11, "beta": 90.02, "gamma": 89.97}, "sites": [["Cu", "1a", 0, 0, 0], ["Cu", "1a", 0.4993, 0.8712, 0.3973], ["Zn", "1a", 0.0033, 0.2028, 0.4015], ["Zn", "1a", 0.4972, 0.265, 0.2067], ["Zn", "1a", 0.496, 0.4629, 0.5892], ["Zn", "1a", 0.4987, 0.6697, 0.0017], ["Zn", "1a", 0.9903, 0.4022, 0.7944], ["Zn", "1a", 0.9972, 0.7995, 0.598], ["In", "1a", 0.499, 0.0616, 0.7994], ["In", "1a", 0.9978, 0.5984, 0.1997], ["S", "1a", 0.3627, 0.9988, 0.0099], ["S", "1a", 0.3657, 0.4143, 0.7971], ["S", "1a", 0.3674, 0.7907, 0.5868], ["S", "1a", 0.3694, 0.1957, 0.3999], ["S", "1a", 0.3907, 0.6001, 0.2006], ["S", "1a", 0.8624, 0.88, 0.4077], ["S", "1a", 0.8675, 0.2478, 0.1984], ["S", "1a", 0.8677, 0.6714, 0.9895], ["S", "1a", 0.8672, 0.4698, 0.5974], ["S", "1a", 0.8913, 0.0678, 0.8014]], "relaxed_in": "r²SCAN", "starting_structure": "a calculated one from the Materials Project"}, "ground_state": {"method": "r²SCAN", "program": "our DFT code", "energy_above_hull_meV_per_atom": 11, "magnetic_order": "none"}, "notes_on_the_results": {"notes": ["Charges from +3 to −3 were calculated, in a supercell of 80 atoms whose images lie 12.0 Å apart. There, at one mean-value k-point, away from Γ, VASP relaxed 40 defect structures with PBEsol, and then, with r²SCAN, the best at each charge that the defect held. A relaxation stops, often at its first step in the second functional, once it is predicted to gain under 4 meV more in the first or 8 meV in the second, and that gain is counted. One that runs out of steps may have up to 50 meV left. The size correction (after Kumagai and Oba) uses a static permittivity of 8.9 to 9.6 by axis. Of three sites it is on the one that is lowest at a charge of +1, by 0.05 and 0.12 eV in PBEsol. Its other charges were started only there, and on another site its levels may differ. Of the six sites that Zn has, only three were calculated.", "VASP then ran HSE06 on three of the defect's structures and on the perfect cell, with the atoms held. Those are the states that were stable in r²SCAN or might become so, with any other spin that lay lowest in PBEsol but that neither of the two could hold, and the hybrid hasn't tested any other charge. The valence-band top is the perfect cell's highest level, moved by r²SCAN's step from its k-point to the true top, and the gap of 2.2 eV is HSE06's by our DFT code.", "The defect is neutral at every Fermi level, with no level found in the gap. No positive state was found to be stable in the gap. No negative state was found to be stable in the gap (though the crossing (0/−1) lies only 0.26 eV inside the conduction band).", "Counting from the valence-band top, the study from r²SCAN's energies, in the same gap, has (0/−1) at 2.15 eV.", "At a charge of 0, with three unpaired electrons and 92% of the atoms' spin on one Co, it has 4 S at 2.31 Å, where Zn had 4 S at 2.31 to 2.36 Å.", "In HSE06 some of the charge is in a band at a charge of +3, so that state is left out."]}, "run_times": {"this_property": ["Our DFT code, r²SCAN single point (20 atoms, 24 k-points): 15 s on 4 vCPUs (AMD EPYC 9R45).", "Our DFT code, HSE06 single point (20 atoms, 36 k-points): 3.3 min on 32 vCPUs (AMD EPYC).", "Our DFT code, r²SCAN single point with band energies (20 atoms, 75 k-points, bands at 4 k-points): 21 s on 16 vCPUs (AMD EPYC).", "Our DFT code, r²SCAN DFPT Γ-point phonons, permittivity and Born charges with their ground state (20 atoms, 60 k-points, further k-points of its own for the field's response): 7.4 min on 16 vCPUs (AMD EPYC).", "pydefect, finite-size charge corrections, 46 runs: 1 to 4 s each on 4 vCPUs, summing to 1.7 min.", "Its runs, timed or not, include those on the perfect crystal, and the semilocal search for the defect's structures."]}}